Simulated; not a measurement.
{"formula": "La3S4", "space_group": "I-43d", "property": "relaxed structure and ground state", "method": {"name": "PBE", "program": "dft", "in_general": "The crystal is relaxed with density functional theory in a plane-wave PAW code, using PBE, a GGA functional, with spin. DFT starts from a learned potential's guess (PET-MAD or PET-OMat) where that lies near the starting structure, and from the starting structure too where the guess goes far. A few collinear magnetic orders are tried wherever a moment survives, and the relaxation keeps the starting symmetry unless such an order lowers it. All this is at 0 K, for perfectly ordered crystals, without zero-point energy, spin–orbit coupling, a Hubbard U or long-range dispersion forces."}, "values": {"volume_Å3_per_atom": 23.88, "density_g_per_cm3": 5.41, "formation_energy_eV_per_atom": -2.175, "band_gap_eV": 0.0, "magnetic_order": "none"}, "structure": {"cell": {"a": 8.744}, "sites": [["La", "12a", 0.375, 0, 0.25], ["S", "16c", 0.0751, 0.0751, 0.0751]], "relaxed_in": "PBE", "starting_structure": "a measured one from the Crystallography Open Database", "before_relaxation": {"space_group": "I-43d", "cell": {"a": 8.73}, "sites": [["La", "12a", 0.375, 0, 0.25], ["S", "16c", 0.075, 0.075, 0.075]]}}, "measured": ["Measured at an unlisted temperature: a = 8.730 Å (Bulletin de la Societe Chimique de France, page 30, 1969; COD 1539565). The relaxed volume is 0.5% larger. In the measured cell, the relaxed fractional coordinates put every atom within 0.01 Å of its measured place."], "notes_on_the_results": {"notes": ["Relaxed La₃S₄: space group I-43d, 14 atoms in the primitive cell, 23.88 Å³ per atom, 5.41 g/cm³", "Neighbours: La has 8 S (4 at 2.95 and 4 at 3.11 Å). S has 6 La (3 at 2.95 and 3 at 3.11 Å).", "Formation energy: −2.175 eV per atom, from double hcp La (space group P6_3/mmc) and orthorhombic S₈ (space group Fddd).", "Magnetism: no moments. No lower state came from starting with parallel or opposed spins.", "Band gap (PBE): none, so it is a metal. The density of states at the Fermi level, averaged over about 0.1 eV, is 0.98 per eV per atom."]}, "run_times": {"this_calculation": ["PBE single point, 10 runs (14 atoms): from 9 s (5×5×5 k-mesh, light settings) to 32 s (5×5×5 k-mesh, spin-polarised, light settings) on 4 vCPUs (Intel Xeon), summing to 2.7 min.", "PBE single point, 2 runs (28 atoms, spin-polarised, light settings): 19 s (54 k-points) and 21 s (64 k-points) on 16 vCPUs (AMD EPYC).", "PBE relaxation (14 atoms, 5×5×5 k-mesh, 5 steps): 19 s on 4 vCPUs (Intel Xeon).", "PBE single point with band energies, 2 runs (14 atoms, 6×6×6 k-mesh, bands at 47 k-points): 31 to 70 s each on 4 vCPUs.", "Together these used 30 vCPU-minutes."]}}